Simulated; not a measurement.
{"formula": "Pd6Ag3Sb", "space_group": "P2_1/m", "property": "relaxed structure and formation energy", "method": {"name": "r²SCAN", "program": "dft", "known_error": "On alloys and other crystals with few anions or none in our tests, it missed measured formation enthalpies by 0.05 eV per atom and volumes by 1.5% on average. Its competing phases and elements may have used any of our builds. Put on one zero, their energies agreed within 0.13 meV per atom in nine of ten, but about one magnetic run in fifty ended in another state."}, "notes": ["A learned potential took the relaxation's first steps, and DFT finished it. No distortion of lower symmetry was looked for, except any that an order of spins or orbitals brings, so the crystal may be unstable against one.", "The values with spin–orbit coupling rest on a further run, with no atom moved. All the others leave it out.", "The hull is built from a list of measured and predicted phases of these elements, in the same method. Most of those were relaxed by a learned potential and then loosely by DFT, which in a few left the potential's cell as it was.", "In our tests the cohesive energies of 22 transition metals missed by 0.4 eV per atom on average, and a compound carries its elements' errors in proportion.", "The states at the Fermi level are averaged over about 0.1 eV.", "A label such as Pd1 counts that element's sites, in the structure's order.", "The formation energy is relative to fcc Pd (ferromagnetic in r²SCAN, unlike the real metal; the moments lower that metal by about 10 meV per Pd atom), fcc Ag and rhombohedral Sb.", "Our list of phases has no other structure of this formula, so none was compared."], "structure": {"cell": {"a": 8.746, "b": 4.099, "c": 9.103, "beta": 94.63}, "sites": [["Pd", "2e", 0.0454, 0.25, 0.402], ["Pd", "2e", 0.2586, 0.25, 0.0044], ["Pd", "2e", 0.3368, 0.25, 0.3128], ["Pd", "2e", 0.4544, 0.25, 0.5973], ["Pd", "2e", 0.6252, 0.25, 0.177], ["Pd", "2e", 0.8634, 0.25, 0.7932], ["Ag", "2e", 0.1605, 0.25, 0.7026], ["Ag", "2e", 0.7506, 0.25, 0.4914], ["Ag", "2e", 0.945, 0.25, 0.0995], ["Sb", "2e", 0.5812, 0.25, 0.8649]], "relaxed_in": "r²SCAN", "before_relaxation": {"source": "a calculated one from the Alexandria database", "space_group": "P2_1/m", "cell": {"a": 8.815, "b": 4.146, "c": 9.187, "beta": 94.37}, "sites": [["Pd", "2e", 0.0464, 0.25, 0.4015], ["Pd", "2e", 0.2622, 0.25, 0.0043], ["Pd", "2e", 0.3381, 0.25, 0.3123], ["Pd", "2e", 0.4543, 0.25, 0.5975], ["Pd", "2e", 0.6266, 0.25, 0.1792], ["Pd", "2e", 0.8604, 0.25, 0.7938], ["Ag", "2e", 0.1592, 0.25, 0.703], ["Ag", "2e", 0.7504, 0.25, 0.4919], ["Ag", "2e", 0.9459, 0.25, 0.0988], ["Sb", "2e", 0.5777, 0.25, 0.8661]]}}, "values": {"formation_energy_eV_per_atom": -0.201, "energy_above_hull_meV_per_atom": 18, "cohesive_energy_eV_per_atom": 3.78, "band_gap_eV": 0.0, "states_at_fermi_level_per_eV_per_atom": 0.32, "unenhanced_sommerfeld_coefficient_mJ_per_K2_per_mol_of_atoms": 0.75, "density_g_per_cm3": 11.07, "volume_Å3_per_atom": 16.26, "magnetic_order": "none", "formation_energy_with_spin_orbit_eV_per_atom": -0.198, "band_gap_with_spin_orbit_eV": 0.0, "states_at_fermi_level_with_spin_orbit_per_eV_per_atom": 0.32, "dimensions_of_bonding": 3, "is_polar": false, "nearest_neighbours_Å": {"Pd–Sb": 2.59, "Pd–Pd": 2.71, "Pd–Ag": 2.77}, "neighbours": {"Pd1": "5 Pd (1 at 2.74 and 4 at 2.87 Å) and 7 Ag (1 at 2.77, 1 at 2.82 and 5 at 2.84 Å) [cuboctahedron]", "Pd2": "3 Sb (2 at 2.70 and 1 at 3.19 Å), 4 Ag (1 at 2.81, 2 at 2.83 and 1 at 2.94 Å) and 5 Pd (1 at 2.84, 2 at 2.87 and 2 at 3.01 Å)", "Pd3": "8 Pd at 2.71 to 2.90 Å, 2 Sb at 2.74 Å and 2 Ag at 2.86 Å [cuboctahedron]", "Pd4": "1 Sb at 2.59 Å, 7 Pd at 2.71 to 3.02 Å and 4 Ag (2 at 2.80, 1 at 2.81 and 1 at 2.84 Å) [cuboctahedron]", "Pd5": "3 Sb (2 at 2.74 and 1 at 2.84 Å), 5 Pd (2 at 2.87, 1 at 2.90 and 2 at 3.02 Å) and 4 Ag (2 at 2.93, 1 at 2.94 and 1 at 2.98 Å)", "Pd6": "1 Sb at 2.60 Å, 5 Ag at 2.77 to 2.84 Å and 6 Pd (2 at 2.81, 2 at 2.87 and 2 at 3.01 Å) [cuboctahedron]", "Ag1 and Ag3": "8 Pd at 2.77 to 2.94 Å and 4 Ag at 2.85 to 2.95 Å [cuboctahedron]", "Ag2": "10 Pd at 2.77 to 2.98 Å and 2 Ag at 2.85 Å [cuboctahedron]", "Sb": "10 Pd (9 at 2.59 to 2.84 and 1 at 3.19 Å)"}, "shortest_distances_of_other_pairs_Å": {"Sb–Sb": 3.58, "Ag–Sb": 3.69}, "lowest_mixture_of_other_formulas": [{"formula": "Pd6Ag5Sb", "space_group": "Immm", "share_of_atoms": 0.6, "formation_energy_eV_per_atom": -0.196, "structure_is_from": "Alexandria"}, {"formula": "Pd5Sb", "space_group": "C2/m", "share_of_atoms": 0.3, "formation_energy_eV_per_atom": -0.315, "structure_is_by_analogy": true}, {"formula": "PdAg", "space_group": "R-3m", "share_of_atoms": 0.1, "formation_energy_eV_per_atom": -0.076, "structure_is_from": "the Materials Project"}], "energy_above_that_mixture_meV_per_atom": 18}, "notes_on_the_results": {"notes": ["The relaxed crystal is itself among the listed phases, one from Alexandria.", "No lower state came from starting with parallel spins."]}, "run_times": {"relaxation_and_ground_state": ["The learned potential PET-MAD, first guess at the structure, which DFT may not use (20 atoms): 13 s on 4 vCPUs (Intel Xeon).", "r²SCAN single point (20 atoms, 36 k-points, spin-polarised): 33 s on 4 vCPUs (AMD EPYC).", "r²SCAN single point, 4 runs (20 atoms): from 9 s (108 k-points, light settings) to 41 s (300 k-points) on 16 vCPUs (Intel Xeon), summing to 83 s.", "r²SCAN relaxation (20 atoms, 108 k-points, 5 steps): 25 s on 16 vCPUs (Intel Xeon).", "r²SCAN single point with band energies (20 atoms, 150 k-points, bands at 222 k-points): 77 s on 16 vCPUs (Intel Xeon).", "r²SCAN single point with density of states (20 atoms, 72 k-points, 576-point k-mesh for the density of states): 53 s on 16 vCPUs (Intel Xeon).", "r²SCAN+SOC single point with density of states (20 atoms, 72 k-points, 576-point k-mesh for the density of states): 4.0 min on 16 vCPUs (Intel Xeon).", "Together these used 2.2 vCPU-hours."]}}